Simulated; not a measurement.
{"material": "amorphous SiO₂/largely crystalline HfO₂ with an oxide layer of 50% Be and 50% V, at 10.9×10¹⁴ cations/cm²", "family": "thinner and thicker dipole layers between amorphous silica and largely crystalline hafnia", "design": {"dopant": "V", "codopant": "Be", "share": 50, "cations": 12}, "added_cations_1e14_per_cm2": {"Be": 5.44, "V": 5.44}, "method": "Learned potentials made this structure. NEP89 quenched the two films, and PET-MAD relaxed them, and then, with every mass set to 25 u, melted the middle of the stack at 5000 K, held it at 3200 K for 4.5 ps, cooled it to 1400 K in 9 ps and then to 100 K, and relaxed it. r²SCAN at 500 eV (PAW, Γ point, dipole correction) then relaxed it for up to 12 steps, towards 0.12 eV/Å. Atoms tagged 0 stayed where the potentials put them, and those tagged 2 moved as one body. The undoped stacks' and crystalline oxides' values were calculated beforehand in the DFT code, with the same PAW files. A threshold shift is the vacuum step of a blank, which is the same stack with a layer of HfO₂, less this stack's. The blank's layer has as many cations as this one. What HSE06 adds to the blank is taken from a blank with eight. No cell was tested for whether bonds still join the silica to the hafnia.", "check_against_measurements": "At this dose the method failed its check. With La, Al and Y, mean shifts from the blank were 0.37 V off, where predicting no shift gives 0.29, though the three came out in the measured order. From the stack with no layer, which wasn't the check's zero, they were 0.20 V off. The measured values were interpolated or scaled from other doses, and the other elements and quantities are unchecked at this one. No measured shift was compared for Be. No measured shift was compared for V.", "limits": "There is no silicon channel, gate metal or fixed charge, and the layer was put at the interface by hand. The potentials have no explicit long-range electrostatics. PET-MAD's energies favour large dipoles more than r²SCAN's do, so it probably exaggerates differences between layers. The slab's free faces can set its gap. The melt's height is fixed by an assumed volume for each oxide, which the added thickness mostly repeats.", "note": "This is one small glass. Its step scatters from glass to glass by 0.6 to 1.2 V, depending on the layer, so only the mean of many is a prediction. A state's shares are as the DFT code divides it among the atoms, and another division would give other shares.", "zero_of_the_shifts": "The blank only adds HfO₂ to HfO₂, which should shift nothing, yet its vacuum step lies 0.41 ± 0.05 V from that of the stack with no layer, for an unknown cause. So the zero of these shifts is unsure by about that much, and those from the blank were mostly more negative than the measured ones. This layer's mean shift is negative from the blank and positive from the stack with no layer, so the calculation doesn't show which way it moves a threshold.", "threshold_shift_of_all_cells_V": {"mean": -0.042, "standard_error": 0.078, "cells": 124, "mean_from_the_stack_with_no_layer": 0.357}, "r2SCAN": {"vacuum_step_hafnia_less_silica_eV": -1.869, "slab_gap_eV": 2.321, "highest_filled_state_shares": {"Si": 0.03, "O": 0.93, "Hf": 0.0, "V": 0.01, "Be": 0.02}, "lowest_empty_state_shares": {"Si": 0.01, "O": 0.28, "Hf": 0.01, "V": 0.7, "Be": 0.0}, "threshold_shift_V": 0.345, "largest_force_left_eV_per_angstrom": 0.113, "dopants": {"Be": {"effective_coordination_number": 3.37, "oxygen_bond_angstrom": 1.596, "share_of_its_oxygens_on_Si": 0.25, "share_of_its_oxygens_on_Hf": 0.7}, "V": {"effective_coordination_number": 3.91, "oxygen_bond_angstrom": 1.716, "share_of_its_oxygens_on_Si": 0.09, "share_of_its_oxygens_on_Hf": 0.55}}, "Si_O_Si_bridges": 44, "oxygens_on_one_Si": 8, "O_O_bonds": 0}, "structure_from_the_learned_potentials": {"cell_angstrom": [10.5, 10.5, 30.0], "elements": "Si O O O O O O O O O Si Si O Si O O O O O Si O O Si Si Si O O Si O O O O O Si Si Si Si O O O Si O Si O O Si O Si O O O O O O O Si Si O O Si O Si Si O O Si O O O O O Si Hf Hf O Hf Hf O O O Hf O Hf O O O O O O O O O O O Hf Hf O O O O O O O O O O O Hf O O O Hf O Hf Hf O Hf O O Hf O Hf Hf O O Hf O O Hf O O Hf Hf O Hf O O O Hf O Hf O O Hf O O O V O Be O Be Be Be O O O O O O O V V O O O O O V O Be Be V V O O O", "tags": "010010000000111110100001100110100011110101010110101010110010011000011110111212122212222222211122112221121221121212111212122211122111212111121221111111111111111111111111111111111", "positions_angstrom": [[1.001, 0.464, 6.35], [0.479, 8.918, 10.058], [0.733, 9.462, 5.723], [10.414, 1.648, 6.008], [1.571, 4.661, 11.938], [9.079, 9.995, 8.687], [3.467, 5.588, 7.562], [7.79, 6.24, 5.362], [2.524, 7.428, 5.736], [0.857, 7.606, 7.674], [3.625, 1.691, 6.813], [9.263, 5.832, 5.944], [9.39, 9.321, 12.436], [3.721, 8.827, 11.31], [6.479, 2.686, 12.34], [8.6, 4.162, 12.19], [6.474, 5.708, 11.84], [1.061, 4.887, 7.911], [0.759, 0.438, 13.112], [0.24, 6.236, 8.304], [2.949, 3.075, 7.3], [9.174, 3.035, 8.041], [0.988, 7.881, 6.072], [8.017, 5.456, 11.37], [2.962, 4.396, 11.248], [4.939, 6.402, 5.413], [7.831, 2.153, 5.984], [9.989, 0.361, 12.102], [0.418, 6.387, 9.893], [4.55, 7.909, 7.494], [3.827, 3.292, 12.07], [6.599, 3.22, 8.041], [0.977, 0.293, 7.955], [2.572, 4.368, 8.174], [8.029, 2.666, 11.859], [0.062, 10.263, 9.244], [1.161, 7.599, 10.69], [7.553, 9.069, 10.532], [10.41, 6.859, 5.352], [4.871, 7.926, 12.027], [3.802, 6.824, 6.529], [7.964, 2.36, 10.261], [9.294, 2.764, 6.418], [8.004, 4.879, 9.801], [5.089, 1.95, 6.146], [5.252, 6.555, 11.229], [3.948, 5.659, 11.206], [7.906, 3.385, 9.018], [8.923, 1.498, 12.506], [3.947, 0.714, 8.047], [5.01, 1.831, 10.27], [9.305, 6.053, 7.568], [10.454, 0.729, 10.57], [6.349, 5.993, 7.524], [2.735, 7.875, 10.433], [5.021, 2.277, 11.807], [7.565, 9.588, 9.017], [6.233, 4.165, 5.587], [0.98, 7.265, 12.272], [6.339, 5.727, 5.917], [6.504, 0.295, 8.792], [4.965, 0.526, 9.302], [1.881, 9.945, 13.715], [2.498, 0.951, 5.902], [7.126, 8.416, 7.998], [6.422, 2.822, 6.454], [9.533, 4.225, 5.692], [8.732, 6.879, 11.855], [5.649, 7.043, 9.756], [2.799, 3.95, 9.697], [4.388, 9.861, 10.269], [5.906, 7.376, 8.229], [1.571, 3.087, 20.487], [8.844, 3.055, 20.511], [8.479, 7.243, 18.338], [8.783, 7.054, 24.22], [5.316, 7.828, 20.542], [1.779, 8.309, 22.635], [3.461, 6.874, 20.843], [1.782, 0.334, 22.83], [3.532, 9.721, 23.119], [5.281, 8.309, 22.637], [5.551, 3.609, 16.916], [0.035, 5.905, 24.643], [3.531, 3.098, 24.59], [8.782, 5.582, 22.833], [0.032, 8.344, 24.592], [5.28, 3.058, 22.634], [7.028, 3.097, 24.589], [7.031, 8.347, 24.595], [3.533, 0.658, 24.644], [3.278, 9.508, 20.961], [3.663, 4.077, 20.702], [2.834, 6.757, 16.28], [3.532, 4.47, 23.119], [0.032, 9.719, 23.121], [9.496, 3.588, 15.948], [5.246, 6.502, 18.98], [0.032, 3.096, 24.588], [7.031, 0.657, 24.648], [1.782, 3.059, 22.634], [5.002, 1.312, 19.237], [10.475, 2.045, 19.998], [3.532, 5.907, 24.646], [8.716, 9.874, 18.987], [8.781, 8.309, 22.637], [5.284, 0.333, 22.829], [10.012, 7.74, 13.814], [10.477, 6.828, 20.268], [5.281, 5.584, 22.83], [0.062, 8.762, 17.407], [7.031, 9.72, 23.123], [2.272, 7.382, 18.691], [1.783, 7.054, 24.217], [5.499, 2.938, 20.493], [9.001, 4.605, 19.205], [6.793, 0.088, 19.195], [8.781, 0.333, 22.834], [6.643, 9.801, 17.251], [5.282, 1.805, 24.217], [7.207, 6.962, 20.565], [8.782, 1.805, 24.219], [5.281, 7.055, 24.219], [7.03, 5.908, 24.643], [2.81, 1.465, 20.318], [2.02, 8.492, 17.074], [7.032, 4.235, 21.034], [0.032, 0.657, 24.644], [1.783, 1.806, 24.217], [1.478, 4.71, 19.26], [0.103, 9.288, 20.97], [1.622, 7.973, 20.588], [7.03, 4.47, 23.119], [7.276, 1.749, 20.311], [0.033, 4.47, 23.118], [7.04, 9.463, 20.914], [5.88, 3.965, 18.875], [10.493, 4.316, 21.13], [8.862, 8.26, 20.273], [1.784, 5.584, 22.827], [7.277, 5.687, 18.931], [3.528, 8.348, 24.589], [8.781, 3.059, 22.635], [3.388, 5.55, 19.129], [4.972, 4.992, 15.315], [2.455, 10.102, 18.416], [9.49, 0.739, 16.842], [5.622, 9.023, 16.174], [4.014, 9.07, 16.642], [10.469, 5.291, 19.78], [5.075, 9.38, 19.296], [6.084, 5.985, 15.848], [9.634, 9.991, 17.732], [8.462, 8.4, 11.476], [5.599, 10.05, 14.716], [4.621, 1.063, 12.849], [6.088, 7.482, 15.706], [2.836, 9.493, 12.496], [6.869, 5.18, 16.884], [7.154, 2.245, 17.375], [1.176, 8.774, 14.623], [8.513, 2.029, 16.285], [4.474, 0.83, 14.528], [10.435, 6.058, 16.841], [2.822, 0.286, 14.777], [7.816, 1.663, 14.907], [1.725, 4.259, 15.744], [0.109, 5.759, 14.128], [3.557, 0.113, 19.591], [3.769, 4.398, 17.482], [9.45, 7.486, 17.02], [1.376, 5.771, 12.95], [0.11, 4.875, 15.699], [3.186, 5.347, 15.458], [9.082, 7.749, 15.459], [4.807, 2.104, 15.545], [2.755, 5.768, 13.932]]}, "structure_after_r2SCAN": {"cell_angstrom": [10.5, 10.5, 30.0], "elements": "Si O O O O O O O O O Si Si O Si O O O O O Si O O Si Si Si O O Si O O O O O Si Si Si Si O O O Si O Si O O Si O Si O O O O O O O Si Si O O Si O Si Si O O Si O O O O O Si Hf Hf O Hf Hf O O O Hf O Hf O O O O O O O O O O O Hf Hf O O O O O O O O O O O Hf O O O Hf O Hf Hf O Hf O O Hf O Hf Hf O O Hf O O Hf O O Hf Hf O Hf O O O Hf O Hf O O Hf O O O V O Be O Be Be Be O O O O O O O V V O O O O O V O Be Be V V O O O", "tags": "010010000000111110100001100110100011110101010110101010110010011000011110111212122212222222211122112221121221121212111212122211122111212111121221111111111111111111111111111111111", "positions_angstrom": [[1.001, 0.464, 6.35], [0.503, 8.946, 10.054], [0.733, 9.462, 5.723], [10.414, 1.648, 6.008], [1.519, 4.624, 11.839], [9.079, 9.995, 8.687], [3.467, 5.588, 7.562], [7.79, 6.24, 5.362], [2.524, 7.428, 5.736], [0.857, 7.606, 7.674], [3.625, 1.691, 6.813], [9.263, 5.832, 5.944], [9.388, 9.33, 12.383], [3.706, 8.821, 11.256], [6.448, 2.684, 12.335], [8.561, 4.169, 12.196], [6.468, 5.735, 11.844], [1.061, 4.887, 7.911], [0.732, 0.445, 13.096], [0.24, 6.236, 8.304], [2.949, 3.075, 7.3], [9.174, 3.035, 8.041], [0.988, 7.881, 6.072], [8.0, 5.459, 11.361], [2.946, 4.375, 11.223], [4.939, 6.402, 5.413], [7.831, 2.153, 5.984], [9.974, 0.375, 12.075], [0.384, 6.409, 9.886], [4.55, 7.909, 7.494], [3.8, 3.275, 12.067], [6.599, 3.22, 8.041], [0.977, 0.293, 7.955], [2.572, 4.368, 8.174], [8.001, 2.673, 11.851], [0.062, 10.277, 9.237], [1.175, 7.609, 10.645], [7.528, 9.064, 10.526], [10.41, 6.859, 5.352], [4.826, 7.917, 12.013], [3.802, 6.824, 6.529], [7.94, 2.363, 10.258], [9.294, 2.764, 6.418], [7.994, 4.881, 9.8], [5.089, 1.95, 6.146], [5.23, 6.551, 11.22], [3.944, 5.632, 11.196], [7.906, 3.385, 9.018], [8.912, 1.513, 12.476], [3.947, 0.714, 8.047], [5.008, 1.873, 10.214], [9.305, 6.053, 7.568], [10.445, 0.752, 10.552], [6.349, 5.993, 7.524], [2.748, 7.86, 10.354], [5.002, 2.283, 11.756], [7.565, 9.588, 9.017], [6.233, 4.165, 5.587], [1.008, 7.257, 12.221], [6.339, 5.727, 5.917], [6.504, 0.295, 8.792], [4.968, 0.539, 9.289], [1.848, 9.923, 13.649], [2.498, 0.951, 5.902], [7.126, 8.416, 7.998], [6.422, 2.822, 6.454], [9.533, 4.225, 5.692], [8.728, 6.886, 11.841], [5.64, 7.041, 9.754], [2.833, 3.924, 9.676], [4.402, 9.87, 10.256], [5.906, 7.376, 8.229], [1.525, 2.918, 20.217], [8.802, 2.887, 20.238], [8.44, 7.097, 18.159], [8.726, 6.875, 23.954], [5.229, 7.684, 20.284], [1.722, 8.13, 22.37], [3.393, 6.689, 20.594], [1.725, 0.155, 22.564], [3.475, 9.542, 22.853], [5.225, 8.13, 22.372], [5.56, 3.523, 16.678], [-0.022, 5.726, 24.378], [3.475, 2.919, 24.325], [8.725, 5.403, 22.568], [-0.025, 8.165, 24.326], [5.223, 2.879, 22.368], [6.971, 2.918, 24.324], [6.974, 8.168, 24.329], [3.476, 0.479, 24.378], [3.256, 9.32, 20.696], [3.606, 3.922, 20.442], [2.83, 6.648, 16.098], [3.475, 4.29, 22.853], [-0.025, 9.54, 22.856], [9.473, 3.462, 15.667], [5.189, 6.383, 18.726], [-0.024, 2.917, 24.323], [6.974, 0.478, 24.383], [1.725, 2.88, 22.368], [4.956, 1.167, 18.957], [10.434, 1.878, 19.728], [3.476, 5.728, 24.381], [8.659, 9.728, 18.782], [8.724, 8.13, 22.372], [5.227, 0.154, 22.564], [9.974, 7.688, 13.698], [10.43, 6.65, 20.022], [5.224, 5.404, 22.565], [0.04, 8.63, 17.279], [6.974, 9.541, 22.858], [2.247, 7.257, 18.445], [1.726, 6.875, 23.952], [5.43, 2.782, 20.231], [8.956, 4.446, 18.951], [6.748, -0.067, 18.974], [8.724, 0.154, 22.569], [6.622, 9.708, 17.009], [5.226, 1.626, 23.952], [7.126, 6.815, 20.35], [8.725, 1.626, 23.953], [5.224, 6.876, 23.954], [6.973, 5.729, 24.378], [2.81, 1.311, 20.128], [1.983, 8.392, 16.837], [6.978, 4.077, 20.76], [-0.024, 0.478, 24.379], [1.726, 1.627, 23.952], [1.435, 4.552, 18.995], [0.053, 9.119, 20.712], [1.561, 7.801, 20.329], [6.974, 4.291, 22.853], [7.215, 1.6, 20.059], [-0.024, 4.291, 22.853], [6.961, 9.305, 20.674], [5.779, 3.845, 18.638], [10.446, 4.142, 20.863], [8.806, 8.095, 20.038], [1.728, 5.405, 22.562], [7.22, 5.538, 18.735], [3.471, 8.169, 24.324], [8.724, 2.88, 22.37], [3.339, 5.404, 18.866], [4.974, 4.894, 15.075], [2.43, 10.019, 18.15], [9.536, 0.66, 16.73], [5.605, 8.902, 15.943], [3.997, 8.947, 16.401], [10.425, 5.119, 19.516], [5.018, 9.242, 19.024], [6.085, 5.877, 15.613], [9.629, 9.879, 17.576], [8.454, 8.415, 11.457], [5.569, 9.916, 14.48], [4.587, 1.0, 12.696], [6.089, 7.371, 15.469], [2.774, 9.486, 12.405], [6.856, 5.092, 16.672], [7.19, 2.222, 17.154], [1.175, 8.734, 14.561], [8.538, 1.898, 16.09], [4.473, 0.728, 14.367], [10.416, 5.916, 16.687], [2.814, 0.258, 14.69], [7.814, 1.403, 14.764], [1.7, 4.151, 15.537], [0.092, 5.709, 13.989], [3.532, -0.029, 19.339], [3.736, 4.287, 17.185], [9.433, 7.356, 16.878], [1.345, 5.741, 12.842], [0.095, 4.761, 15.516], [3.191, 5.238, 15.282], [9.068, 7.644, 15.339], [4.852, 1.997, 15.364], [2.739, 5.691, 13.77]]}, "run_times": ["melt and quench of 2 cells with the learned potential PET-MAD, 64 runs (177 atoms): 2,160 to 5,797 s each on 4 vCPUs (AMD EPYC, Intel Xeon).", "r²SCAN relaxation, 128 runs (177 atoms): 133 to 955 s each on 16 vCPUs (AMD EPYC, Intel Xeon).", "HSE06 single point, 4 runs (177 atoms): 702 to 1,275 s each on 16 vCPUs (AMD EPYC, Intel Xeon)."]}